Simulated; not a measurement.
{"formula": "Na3GaCr2S6", "space_group": "C2/m", "property": "orbital make-up of the electronic states", "method": {"name": "r²SCAN, with Löwdin's projections of the states", "program": "our DFT code", "known_error": "In our tests on 61 crystals, our DFT code and VASP agreed within 0.05 eV on a centre and 1 point on a share nine times in ten, but another choice of orbitals often changes a share by 10 to 60% of itself, and typically moves a centre by 0.1 eV, or by 0.3 for an early metal's d and 0.7 for a metal's p."}, "notes": ["Our DFT code projects the states on free atoms' orbitals, made orthogonal by Löwdin's method, and our own script averages over energy, so counts and shares are approximate.", "A shell's centre is the mean energy of the middle 80% of its filled states, over all its element's atoms, and its marks are the means around their 10% and 90% points. Its count includes its share of the bonds, so a formally empty shell has one too.", "Energies are from the valence-band top, and states are counted down to −17 eV. A shell may have gaps between its marks, so its centre is a mean and needn't be a level. Weight in a distant band can pull a mark far out, and the centre too.", "The shares of the highest filled and the lowest empty state are means over any states that are degenerate with them. Those within 0.3 eV can differ, since a flatter band nearby can outweigh that state.", "The rest of the states lies in shells that aren't named, such as most elements' outer s, or in no orbital, as between the atoms. Most metals' empty p shells aren't projected on, so their neighbours' counts and shares take in part of that weight.", "The remaining notes are on the crystal's structure and ground state.", "r²SCAN can choose the wrong magnetic order, or give one to a crystal that really has none."], "caution": "The crystal's structure or ground state is in some doubt; see the notes after the results.", "structure": {"cell": {"a": 6.205, "b": 10.762, "c": 6.814, "beta": 107.73}, "sites": [["Na", "2a", 0, 0, 0], ["Na", "4g", 0, 0.334, 0], ["Ga", "2d", 0, 0.5, 0.5], ["Cr", "4h", 0, 0.167, 0.5], ["S", "4i", 0.2292, 0, 0.7016], ["S", "8j", 0.2362, 0.3314, 0.7023]], "relaxed_in": "r²SCAN", "starting_structure": "a calculated one from the Alexandria database"}, "values": {"filled_shells": {"Ga 4s": {"electrons_per_atom": 1.0, "centre_eV": -6.88, "lower_mark_eV": -13.2, "upper_mark_eV": -3.0}, "Ga 4p": {"electrons_per_atom": 1.7, "centre_eV": null, "lower_mark_eV": null, "upper_mark_eV": -1.7}, "Cr 3d": {"electrons_per_atom": 4.6, "centre_eV": -1.72, "lower_mark_eV": -4.7, "upper_mark_eV": -0.4}, "S 3p": {"electrons_per_atom": 4.9, "centre_eV": -2.27, "lower_mark_eV": -4.3, "upper_mark_eV": -0.5}}, "shares_within_0.3_eV_of_the_valence_band_top_percent": {"S 3p": 71, "Cr 3d": 25, "Ga 4p": 1, "the rest": 2}, "shares_within_0.3_eV_of_the_conduction_band_bottom_percent": {"Cr 3d": 53, "S 3p": 29, "Ga 4s": 6, "Ga 4p": 1, "the rest": 11}, "shares_of_the_highest_filled_state_percent": {"S 3p": 97, "Ga 4p": 1, "Cr 3d": 1, "the rest": 1}, "shares_of_the_lowest_empty_state_percent": {"Cr 3d": 54, "S 3p": 27, "Ga 4s": 7, "the rest": 13}}, "ground_state": {"method": "r²SCAN", "program": "our DFT code", "energy_above_hull_meV_per_atom": 39, "magnetic_order": "antiferromagnetic"}, "notes_on_the_results": {"notes": ["Part of Ga 4p lies far down, among the s bands, which pull its lower mark down to −12.5 eV, and can pull its centre too, which comes out at −6.69 eV, so neither is given as a value.", "The remaining notes are on the crystal's structure and ground state.", "Without a U, the gap in r²SCAN of a compound with moments on an open d shell can be several times too narrow."]}, "run_times": {"this_property": ["Our DFT code, r²SCAN single point with density of states (24 atoms, 48 k-points, 486-point k-mesh for the density of states, spin-polarised): 2.8 min on 16 vCPUs (Intel Xeon)."]}}